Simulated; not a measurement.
{"formula": "MgAlVS4", "space_group": "Imma", "property": "relaxed structure and formation energy", "method": {"name": "r²SCAN", "program": "dft", "known_error": "On compounds other than oxides and halides in our tests, it missed measured formation enthalpies by 0.06 eV per atom and volumes by 1.6% on average. Its competing phases and elements may have used any of our builds. Put on one zero, their energies agreed within 0.13 meV per atom in nine of ten, but about one magnetic run in fifty ended in another state."}, "notes": ["A learned potential took the relaxation's first steps, and DFT finished it. No distortion of lower symmetry was looked for, except any that an order of spins or orbitals brings, so the crystal may be unstable against one.", "The hull is built from a list of measured and predicted phases of these elements, in the same method. Most of those were relaxed by a learned potential and then loosely by DFT, which in a few left the potential's cell as it was.", "In our tests the cohesive energies of 22 transition metals missed by 0.4 eV per atom on average, and a compound carries its elements' errors in proportion.", "A label such as S1 counts that element's sites, in the structure's order.", "The formation energy is relative to hcp Mg, fcc Al, bcc V and orthorhombic S₈.", "Our list of phases has no other structure of this formula, so none was compared.", "The relaxed crystal is itself among the listed phases, one from the Materials Project.", "Its gap is called direct or indirect in the zone of the magnetic cell, which is twice as large as the crystal's primitive cell and folds its bands.", "r²SCAN can choose the wrong magnetic order, or give one to a crystal that really has none."], "caution": "Some of these results are doubtful; see the notes after them.", "structure": {"cell": {"a": 7.127, "b": 7.147, "c": 10.489}, "sites": [["Mg", "4e", 0, 0.25, 0.6221], ["Al", "4a", 0, 0, 0], ["V", "4c", 0.25, 0.25, 0.25], ["S", "8h", 0, 0.0161, 0.2329], ["S", "8i", 0.2269, 0.25, 0.0132]], "relaxed_in": "r²SCAN", "before_relaxation": {"source": "a calculated one from the Alexandria database", "space_group": "Imma", "cell": {"a": 7.089, "b": 7.204, "c": 10.51}, "sites": [["Mg", "4e", 0, 0.25, 0.6245], ["Al", "4a", 0, 0, 0], ["V", "4c", 0.25, 0.25, 0.25], ["S", "8h", 0, 0.0165, 0.2325], ["S", "8i", 0.2289, 0.25, 0.0156]]}}, "values": {"formation_energy_eV_per_atom": -1.343, "energy_above_hull_meV_per_atom": 38, "cohesive_energy_eV_per_atom": 4.46, "band_gap_eV": 0.2, "gap_is_direct": false, "least_direct_gap_eV": 0.24, "density_g_per_cm3": 2.87, "volume_Å3_per_atom": 19.08, "magnetic_order": "antiferromagnetic", "kind_of_order_is_decided_in_this_method": true, "net_moment_μB_per_formula_unit": 0.0, "dimensions_of_bonding": 3, "is_polar": false, "nearest_neighbours_Å": {"Al–S": 2.41, "Mg–S": 2.41, "V–S": 2.45}, "neighbours": {"Mg": "4 S (2 at 2.41 and 2 at 2.44 Å) [MgS₄ tetrahedron, angles 103 to 112°]", "Al": "6 S (4 at 2.41 and 2 at 2.45 Å) [AlS₆ octahedron, angles 84 to 96°]", "V": "6 S (4 at 2.45 and 2 at 2.49 Å) [VS₆ octahedron, angles 83 to 97°]", "S1": "1 Mg at 2.44 Å, 1 Al at 2.45 Å and 2 V at 2.45 Å", "S2": "1 Mg at 2.41 Å, 2 Al at 2.41 Å and 1 V at 2.49 Å"}, "shortest_distances_of_other_pairs_Å": {"V–V": 3.56, "Al–Al": 3.57, "Al–V": 3.64}, "lowest_mixture_of_other_formulas": [{"formula": "MgAl2S4", "space_group": "Pnma", "share_of_atoms": 0.5, "formation_energy_eV_per_atom": -1.401, "structure_is_from": "the Materials Project"}, {"formula": "V5S8", "space_group": "C2/m", "share_of_atoms": 0.232, "formation_energy_eV_per_atom": -1.2, "structure_is_from": "the Materials Project"}, {"formula": "MgS", "space_group": "Fm-3m", "share_of_atoms": 0.143, "formation_energy_eV_per_atom": -1.677, "structure_is_from": "the Materials Project"}, {"formula": "V3S4", "space_group": "C2/m", "share_of_atoms": 0.125, "formation_energy_eV_per_atom": -1.304, "structure_is_from": "the Materials Project"}], "energy_above_that_mixture_meV_per_atom": 38}, "notes_on_the_results": {"notes": ["Through its 4 S, Mg shares corners with 6 Al and 6 V. Through its 6 S, Al shares edges with 2 Al and 4 V, and corners with 6 Mg. Through its 6 S, V shares edges with 4 Al and 2 V, and corners with 6 Mg.", "In rougher runs, whose k-points may differ, another magnetic order lies only 3.7 meV per V above the one that is given, and has a gap in r²SCAN that is about 0.3 eV wider.", "Calculated moments can open a gap as narrow as this crystal's in one that is really a metal, as r²SCAN's do in TaSe₂, though a real gap may also be wider."]}, "run_times": {"relaxation_and_ground_state": ["The learned potential PET-OMat, first guess at the structure, which DFT may not use (14 atoms): 10 s on 4 vCPUs (AMD EPYC).", "r²SCAN single point, 2 runs (14 atoms): 12 s (180 k-points, light settings) and 14 s (48 k-points, spin-polarised) on 4 vCPUs (AMD EPYC).", "r²SCAN single point, 13 runs (spin-polarised): from 9 s (14 atoms, 180 k-points, light settings) to 40 s (28 atoms, 192 k-points) on 16 vCPUs, summing to 4.5 min.", "r²SCAN relaxation, 2 runs (spin-polarised, 5 steps): 16 s (14 atoms, 144 k-points) and 18 s (28 atoms, 32 k-points) on 16 vCPUs (AMD EPYC).", "r²SCAN single point with band energies, 3 runs (28 atoms, 192 k-points, spin-polarised): from 29 s (bands at 7 k-points) to 48 s (bands at 70 k-points) on 16 vCPUs (AMD EPYC), summing to 1.8 min.", "Together these used 1.9 vCPU-hours."]}}